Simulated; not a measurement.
{"formula": "Y5Sb4As", "space_group": "I4/mmm", "property": "relaxed structure and formation energy", "method": {"name": "r²SCAN+rVV10", "program": "dft"}, "notes": ["A learned potential took the relaxation's first steps, and DFT finished it. No distortion of lower symmetry was looked for, except any that an order of spins or orbitals brings, so the crystal may be unstable against one.", "The values with spin–orbit coupling rest on a further run, with no atom moved. All the others leave it out.", "The hull is built from a list of measured and predicted phases of these elements, in the same method. Most of those were relaxed by a learned potential and then loosely by DFT, which in a few left the potential's cell as it was.", "In our tests the cohesive energies of 22 transition metals missed by 0.4 eV per atom on average, and a compound carries its elements' errors in proportion.", "The states at the Fermi level are averaged over about 0.1 eV.", "A label such as Y1 counts that element's sites, in the structure's order.", "The formation energy is relative to hcp Y (ferromagnetic in r²SCAN+rVV10, unlike the real metal; the moments lower that metal by about 40 meV per Y atom), rhombohedral Sb and grey As.", "Our list of phases has no other structure of this formula, so none was compared."], "structure": {"cell": {"a": 4.325, "c": 30.535}, "sites": [["Y", "2a", 0, 0, 0], ["Y", "4e", 0, 0, 0.2002], ["Y", "4e", 0, 0, 0.4049], ["Sb", "4e", 0, 0, 0.0993], ["Sb", "4e", 0, 0, 0.3018], ["As", "2b", 0, 0, 0.5]], "relaxed_in": "r²SCAN+rVV10", "before_relaxation": {"source": "a calculated one from the Alexandria database", "space_group": "I4/mmm", "cell": {"a": 4.343, "c": 30.651}, "sites": [["Y", "2a", 0, 0, 0], ["Y", "4e", 0, 0, 0.2005], ["Y", "4e", 0, 0, 0.4052], ["Sb", "4e", 0, 0, 0.0995], ["Sb", "4e", 0, 0, 0.302], ["As", "2b", 0, 0, 0.5]]}}, "values": {"formation_energy_eV_per_atom": -1.465, "energy_above_hull_meV_per_atom": 25, "cohesive_energy_eV_per_atom": 5.06, "band_gap_eV": 0.0, "states_at_fermi_level_per_eV_per_atom": 0.11, "unenhanced_sommerfeld_coefficient_mJ_per_K2_per_mol_of_atoms": 0.25, "density_g_per_cm3": 5.85, "volume_Å3_per_atom": 28.56, "magnetic_order": "none", "formation_energy_with_spin_orbit_eV_per_atom": -1.468, "band_gap_with_spin_orbit_eV": 0.0, "states_at_fermi_level_with_spin_orbit_per_eV_per_atom": 0.12, "dimensions_of_bonding": 3, "is_polar": false, "nearest_neighbours_Å": {"Y–As": 2.9, "Y–Sb": 3.03}, "neighbours": {"Y1": "2 Sb at 3.03 Å and 4 As at 3.06 Å", "Y2": "6 Sb (4 at 3.06, 1 at 3.08 and 1 at 3.10 Å) [octahedron]", "Y3": "1 As at 2.90 Å and 5 Sb (4 at 3.06 and 1 at 3.15 Å)", "Sb1": "6 Y (1 at 3.03, 4 at 3.06 and 1 at 3.08 Å) [octahedron]", "Sb2": "6 Y (4 at 3.06, 1 at 3.10 and 1 at 3.15 Å) [octahedron]", "As": "6 Y (2 at 2.90 and 4 at 3.06 Å) [AsY₆ octahedron]"}, "lowest_mixture_of_other_formulas": [{"formula": "YSb", "space_group": "Fm-3m", "share_of_atoms": 0.8, "formation_energy_eV_per_atom": -1.405, "structure_is_from": "the Materials Project"}, {"formula": "YAs", "space_group": "Fm-3m", "share_of_atoms": 0.2, "formation_energy_eV_per_atom": -1.831, "structure_is_from": "the Materials Project"}], "energy_above_that_mixture_meV_per_atom": 25}, "notes_on_the_results": {"notes": ["Through its 4 As, Y1 shares edges with 4 Y, and corners with 12 Y (Y–As–Y 90 to 180°). Through its 1 As, Y3 shares corners with 5 Y (Y–As–Y 90 to 180°). That count leaves out Sb.", "No lower state came from starting with parallel spins.", "Its electrons could fill whole bands, but these overlap the next by at least 0.82 eV."], "on_the_method": {"known_error": "On compounds with a large volume per atom in our tests, it missed measured formation enthalpies by 0.06 eV per atom and volumes by 1.7% on average. Its competing phases and elements may have used any of our builds. Put on one zero, their energies agreed within 0.13 meV per atom in nine of ten, but about one magnetic run in fifty ended in another state."}}, "run_times": {"relaxation_and_ground_state": ["The learned potential PET-MAD, first guess at the structure, which DFT may not use (10 atoms): 11 s on 4 vCPUs (Intel Xeon).", "r²SCAN+rVV10 single point, 5 runs (10 atoms): from 9 s (128 k-points, light settings) to 22 s (324 k-points) on 4 vCPUs (AMD EPYC), summing to 75 s.", "r²SCAN+rVV10 relaxation (10 atoms, 144 k-points, 5 steps): 14 s on 16 vCPUs (AMD EPYC).", "r²SCAN+rVV10 single point with band energies (10 atoms, 243 k-points, bands at 91 k-points): 9 s on 16 vCPUs (AMD EPYC).", "r²SCAN+rVV10 single point with density of states (10 atoms, 81 k-points, 648-point k-mesh for the density of states): 10 s on 16 vCPUs (AMD EPYC).", "r²SCAN+rVV10+SOC single point with density of states (10 atoms, 81 k-points, 648-point k-mesh for the density of states): 21 s on 16 vCPUs (AMD EPYC).", "Together these used 20 vCPU-minutes."]}}